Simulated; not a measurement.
{"formula": "Y3Co2Ni7", "space_group": "R-3m", "property": "magnetic ground state among collinear orders", "method": {"name": "r²SCAN", "program": "dft", "known_error": "On metals of V to Ni other than oxides and halides in our tests, it told rightly whether a magnet has a net moment or is an antiferromagnet in 82 of 96, made strong magnets' net moments 14% too large on average, and gave moments to 13 of 22 that have no magnetic order. Its competing phases and elements may have used any of our builds. Put on one zero, their energies agreed within 0.13 meV per atom in nine of ten, but about one magnetic run in fifty ended in another state."}, "notes": ["The moments are spins alone, and a site's is that within a sphere whose radius is about 0.4 of its atom's shortest bond.", "A label such as Y1 counts that element's sites, in the structure's order.", "Moments that are too large can reverse the polarisation's sign, as they do in iron.", "r²SCAN puts the magnetic metals Cr, Fe and Co too low in energy beside many of their compounds, so one that has been made can seem unstable, most of all where that element is among its competing phases.", "In our tests r²SCAN made most magnetic metals' net moments too large, a few by over half. A weak moment can be several times too large, and even a large one may not be real."], "caution": "Some of these results are doubtful; see the notes after them.", "structure": {"cell": {"a": 4.946, "c": 24.238}, "sites": [["Y", "3a", 0, 0, 0], ["Y", "6c", 0, 0, 0.1385], ["Co", "6c", 0, 0, 0.3311], ["Ni", "3b", 0, 0, 0.5], ["Ni", "18h", 0.1674, 0.8326, 0.2523]], "relaxed_in": "r²SCAN", "starting_structure": "a calculated one from the Alexandria database"}, "values": {"magnetic_order": "ferromagnetic", "kind_of_order_is_decided_in_this_method": true, "net_moment_μB_per_formula_unit": 4.6, "magnetisation_T": 0.31, "site_moments_μB": {"Y1": -0.12, "Y2": -0.09, "Co": 1.78, "Ni1": 0.04, "Ni2": 0.37}, "spin_polarisation_at_fermi_level_percent": -51, "list_of_orders": [{"order": "parallel spins", "energy_meV_per_magnetic_atom": 0}, {"order": "spins opposed in none of the Co–Co pairs at 2.86 Å, none at 5.71 Å and all at 8.19 Å", "energy_meV_per_magnetic_atom": 3.7}, {"order": "spins opposed in 1/3 of the Co–Co pairs at 2.86 Å, 2/3 at 5.71 Å and none at 8.19 Å", "energy_meV_per_magnetic_atom": 89}, {"order": "spins opposed in 1/3 of the Co–Co pairs at 2.86 Å, all at 5.71 Å and none at 8.19 Å", "energy_meV_per_magnetic_atom": 105}, {"order": "spins opposed in all of the Co–Co pairs at 2.86 Å, all at 5.71 Å and all at 8.19 Å", "energy_meV_per_magnetic_atom": 129}]}, "ground_state": {"method": "r²SCAN", "program": "dft", "energy_above_hull_meV_per_atom": 31}, "notes_on_the_results": {"notes": ["By their coarse meshes of k-points, the list's energies can be several meV off.", "The polarisation is averaged over about 0.1 eV, and is negative since it favours the minority spin.", "This is the lowest state found from 11 collinear starts. The list's distances and energies, per Co, are from rougher runs with fewer k-points, on the structure relaxed from parallel spins. With the full k-points, and relaxed only where that promised a gain, the best other state lies 5.6 meV per Co higher. The list leaves out further states, from +110 up."]}}